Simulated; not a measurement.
{"material": "Ni(111) on WO₂(100) (tugarinovite structure)", "family": "metal films on ceramics with which they would react", "design": {"metal": "Ni(111)", "substrate": "WO2(100)"}, "interface": "Ni(111) on WO₂(100) (tugarinovite structure)", "metal_structure": "fcc", "model": "A clean film on a clean face, at 0 K. It is strained to a common cell with at least six of its atoms to a layer, and never to a smaller one or a multiple of that, even where the two lattices match, so it usually meets the face at many different sites. The work of adhesion is the work to part them, or twice the metal's surface energy if that is less. The contact angle follows from it by the Young–Dupré equation.", "method": "r²SCAN+rVV10 with PAW at 450 eV, in the DFT code. The learned potential PET-MAD searched for the face's reconstruction and the film's placing, and DFT relaxed the lowest that it found, with the ceramic's lower half held and the film's outer layers rigid. There is no dipole correction. Each material's crystal and surface energy, and an insulator's band edges, were calculated once beforehand, and aren't among this design's timed runs.", "check_against_measurements": {"summary": "This method failed its check. On 45 pairs that would react, changes in the work of adhesion were 1.3 J/m² from those of liquid drops, mostly read at second hand, where 0.45 was allowed and predicting none gives 0.94. Under half of the large changes had the right sign. The drops' works were divided by 0.78, for temperature. A real drop lies on the products of its reaction, while this film lies on the unreacted crystal. The angle was not scored, and the height and any barrier are unchecked.", "properties": {}}, "known_limit": "There is no Hubbard U, and no spin unless the metal is a magnet, so the oxide's metal ions at the cut face may be poorly described.", "warnings": ["The pair was screened for reactions by a potential with no spin, which can miss this metal's."], "work_of_adhesion_J_per_m2": 2.07, "work_to_part_J_per_m2": 2.07, "work_to_part_before_sides_relax_J_per_m2": 2.65, "work_to_part_by_PET_MAD_J_per_m2": 1.9, "given_back_as_sides_relax_J_per_m2": {"film": 0.07, "ceramic": 0.52}, "contact_angle_degrees": 99, "metal_surface_energy_J_per_m2": 2.47, "ceramic_surface_energy_mean_of_both_faces_J_per_m2": 1.91, "first_layer_above_highest_ceramic_atom_angstrom": 1.73, "first_layer_to_nearest_ceramic_atom": {"Ni–O": {"least_angstrom": 1.93, "mean_angstrom": 2.43, "film_atoms": 16, "film_atoms_near_the_least": 7, "near_means_within_angstrom": 0.35}, "Ni–W": {"least_angstrom": 2.53, "mean_angstrom": 2.82, "film_atoms": 16, "film_atoms_near_the_least": 12, "near_means_within_angstrom": 0.35}}, "in_the_top_angstrom_of_a_cell_of_the_bare_face": "2 O and 2 W", "area_angstrom2": 83.2, "film_principal_strains": [-0.0001, -0.0008], "angle_as_laid_between_film_shortest_in_plane_bond_and_face_shortest_repeat_degrees": 0.0, "k_mesh": [5, 2, 1], "crystals": ["WO₂ is indexed in P21/c, with a = 5.550 Å, b = 4.898 Å, c = 5.660 Å, β = 120.7°, as DFT relaxed it. It started from the Crystallography Open Database's entry 1548686, which PET-MAD relaxed first."], "structure_relaxed_by_PET_MAD": {"cell_angstrom": [[4.898, 0.0, 0.0], [0.0, 16.98, 0.0], [0.0, 0.0, 27.106]], "elements": ["O", "O", "O", "O", "O", "O", "W", "W", "W", "W", "W", "W", "O", "O", "O", "O", "O", "O", "O", "O", "O", "O", "O", "O", "W", "W", "W", "W", "W", "W", "O", "O", "O", "O", "O", "O", "O", "O", "O", "O", "O", "O", "W", "W", "W", "W", "W", "W", "O", "O", "O", "O", "O", "O", "O", "O", "O", "O", "O", "O", "W", "W", "W", "W", "W", "W", "O", "O", "O", "O", "O", "O", "Ni", "Ni", "Ni", "Ni", "Ni", "Ni", "Ni", "Ni", "Ni", "Ni", "Ni", "Ni", "Ni", "Ni", "Ni", "Ni", "Ni", "Ni", "Ni", "Ni", "Ni", "Ni", "Ni", "Ni", "Ni", "Ni", "Ni", "Ni", "Ni", "Ni", "Ni", "Ni", "Ni", "Ni", "Ni", "Ni", "Ni", "Ni", "Ni", "Ni", "Ni", "Ni", "Ni", "Ni", "Ni", "Ni", "Ni", "Ni", "Ni", "Ni", "Ni", "Ni", "Ni", "Ni", "Ni", "Ni", "Ni", "Ni", "Ni", "Ni", "Ni", "Ni", "Ni", "Ni"], "positions_angstrom": [[3.564, 4.989, 5.501], [3.564, 10.649, 5.501], [3.564, 16.309, 5.501], [3.782, 2.159, 5.5], [3.782, 7.819, 5.5], [3.782, 13.479, 5.5], [4.753, 0.552, 6.256], [4.753, 6.212, 6.256], [4.753, 11.872, 6.256], [2.594, 3.383, 6.255], [2.594, 9.043, 6.255], [2.594, 14.703, 6.255], [1.35, 1.851, 6.683], [1.35, 7.511, 6.683], [1.35, 13.171, 6.683], [1.099, 4.68, 6.681], [1.099, 10.34, 6.681], [1.099, 16.0, 6.681], [3.531, 3.849, 7.868], [3.531, 9.509, 7.868], [3.531, 15.168, 7.868], [3.816, 1.018, 7.869], [3.816, 6.678, 7.869], [3.816, 12.338, 7.869], [2.384, 2.26, 8.403], [2.384, 7.92, 8.403], [2.384, 13.58, 8.403], [0.064, 5.09, 8.404], [0.064, 10.75, 8.404], [0.064, 16.41, 8.404], [0.968, 3.421, 9.163], [0.968, 9.081, 9.163], [0.968, 14.741, 9.163], [1.481, 0.591, 9.163], [1.481, 6.251, 9.163], [1.481, 11.911, 9.163], [3.414, 2.266, 10.195], [3.412, 7.919, 10.191], [3.412, 13.58, 10.2], [3.938, 5.095, 10.194], [3.93, 10.751, 10.197], [3.938, 16.413, 10.196], [4.874, 3.396, 11.008], [4.862, 9.059, 11.001], [4.865, 14.714, 11.006], [2.481, 0.577, 11.008], [2.483, 6.221, 10.996], [2.477, 11.886, 11.019], [1.065, 1.813, 11.505], [1.062, 7.472, 11.519], [1.058, 13.128, 11.52], [1.394, 4.633, 11.477], [1.372, 10.311, 11.532], [1.392, 15.961, 11.529], [3.542, 1.004, 12.609], [3.519, 6.671, 12.599], [3.553, 12.304, 12.608], [3.837, 3.848, 12.604], [3.786, 9.467, 12.604], [3.816, 15.155, 12.605], [2.435, 5.059, 13.27], [2.428, 10.711, 13.282], [2.429, 16.379, 13.259], [0.027, 2.236, 13.293], [0.02, 7.877, 13.242], [0.015, 13.559, 13.289], [1.484, 3.44, 13.775], [1.363, 9.155, 13.837], [1.41, 14.774, 13.798], [1.051, 0.661, 13.821], [1.004, 6.245, 13.764], [1.054, 11.984, 13.907], [5.951, 9.785, 15.627], [4.657, 24.744, 15.729], [6.033, 14.232, 15.597], [4.737, 11.981, 15.532], [8.425, 9.886, 15.596], [7.216, 24.737, 15.691], [5.982, 18.281, 15.628], [4.711, 16.258, 15.68], [8.486, 14.133, 15.563], [7.203, 12.016, 15.511], [5.907, 22.68, 15.574], [4.667, 20.473, 15.586], [8.434, 18.368, 15.563], [7.276, 16.27, 15.774], [8.38, 22.599, 15.577], [7.138, 20.455, 15.545], [7.182, 10.595, 17.6], [5.953, 25.432, 17.66], [7.21, 14.802, 17.646], [5.964, 12.715, 17.576], [9.648, 10.586, 17.595], [8.391, 25.461, 17.661], [7.184, 19.077, 17.593], [5.968, 16.942, 17.664], [9.644, 14.813, 17.616], [8.418, 12.68, 17.541], [7.177, 23.306, 17.615], [5.943, 21.207, 17.576], [9.645, 19.082, 17.602], [8.437, 16.976, 17.667], [9.618, 23.297, 17.637], [8.384, 21.183, 17.588], [8.41, 11.29, 19.604], [7.185, 9.168, 19.604], [8.41, 15.536, 19.604], [7.185, 13.413, 19.604], [5.96, 11.29, 19.604], [4.736, 9.168, 19.604], [8.41, 19.78, 19.604], [7.185, 17.658, 19.604], [5.96, 15.536, 19.604], [4.736, 13.413, 19.604], [8.41, 24.025, 19.604], [7.185, 21.903, 19.604], [5.96, 19.78, 19.604], [4.736, 17.658, 19.604], [5.96, 24.025, 19.604], [4.736, 21.903, 19.604], [5.96, 9.876, 21.606], [4.736, 24.733, 21.606], [5.96, 14.12, 21.606], [4.736, 11.998, 21.606], [8.41, 9.876, 21.606], [7.185, 24.733, 21.606], [5.96, 18.366, 21.606], [4.736, 16.243, 21.606], [8.41, 14.12, 21.606], [7.185, 11.998, 21.606], [5.96, 22.61, 21.606], [4.736, 20.488, 21.606], [8.41, 18.366, 21.606], [7.185, 16.243, 21.606], [8.41, 22.61, 21.606], [7.185, 20.488, 21.606]]}, "structure_relaxed_by_DFT": {"cell_angstrom": [[4.898, 0.0, 0.0], [0.0, 16.98, 0.0], [0.0, 0.0, 27.106]], "elements": ["O", "O", "O", "O", "O", "O", "W", "W", "W", "W", "W", "W", "O", "O", "O", "O", "O", "O", "O", "O", "O", "O", "O", "O", "W", "W", "W", "W", "W", "W", "O", "O", "O", "O", "O", "O", "O", "O", "O", "O", "O", "O", "W", "W", "W", "W", "W", "W", "O", "O", "O", "O", "O", "O", "O", "O", "O", "O", "O", "O", "W", "W", "W", "W", "W", "W", "O", "O", "O", "O", "O", "O", "Ni", "Ni", "Ni", "Ni", "Ni", "Ni", "Ni", "Ni", "Ni", "Ni", "Ni", "Ni", "Ni", "Ni", "Ni", "Ni", "Ni", "Ni", "Ni", "Ni", "Ni", "Ni", "Ni", "Ni", "Ni", "Ni", "Ni", "Ni", "Ni", "Ni", "Ni", "Ni", "Ni", "Ni", "Ni", "Ni", "Ni", "Ni", "Ni", "Ni", "Ni", "Ni", "Ni", "Ni", "Ni", "Ni", "Ni", "Ni", "Ni", "Ni", "Ni", "Ni", "Ni", "Ni", "Ni", "Ni", "Ni", "Ni", "Ni", "Ni", "Ni", "Ni", "Ni", "Ni"], "positions_angstrom": [[3.564, 4.989, 5.501], [3.564, 10.649, 5.501], [3.564, 16.309, 5.501], [3.782, 2.159, 5.5], [3.782, 7.819, 5.5], [3.782, 13.479, 5.5], [4.753, 0.552, 6.256], [4.753, 6.212, 6.256], [4.753, 11.872, 6.256], [2.594, 3.383, 6.255], [2.594, 9.043, 6.255], [2.594, 14.703, 6.255], [1.35, 1.851, 6.683], [1.35, 7.511, 6.683], [1.35, 13.171, 6.683], [1.099, 4.68, 6.681], [1.099, 10.34, 6.681], [1.099, 16.0, 6.681], [3.531, 3.849, 7.868], [3.531, 9.509, 7.868], [3.531, 15.168, 7.868], [3.816, 1.018, 7.869], [3.816, 6.678, 7.869], [3.816, 12.338, 7.869], [2.384, 2.26, 8.403], [2.384, 7.92, 8.403], [2.384, 13.58, 8.403], [0.064, 5.09, 8.404], [0.064, 10.75, 8.404], [0.064, 16.41, 8.404], [0.968, 3.421, 9.163], [0.968, 9.081, 9.163], [0.968, 14.741, 9.163], [1.481, 0.591, 9.163], [1.481, 6.251, 9.163], [1.481, 11.911, 9.163], [3.418, 2.28, 10.203], [3.412, 7.936, 10.2], [3.407, 13.597, 10.21], [3.945, 5.114, 10.202], [3.932, 10.763, 10.206], [3.938, 16.424, 10.206], [4.87, 3.413, 10.99], [4.867, 9.07, 10.99], [4.864, 14.734, 10.993], [2.481, 0.588, 10.998], [2.49, 6.241, 10.981], [2.487, 11.897, 11.002], [1.067, 1.825, 11.502], [1.071, 7.483, 11.51], [1.052, 13.137, 11.517], [1.408, 4.641, 11.472], [1.375, 10.321, 11.531], [1.388, 15.972, 11.521], [3.528, 1.024, 12.616], [3.512, 6.691, 12.611], [3.548, 12.324, 12.61], [3.85, 3.864, 12.607], [3.814, 9.49, 12.609], [3.828, 15.176, 12.622], [2.416, 5.082, 13.221], [2.442, 10.726, 13.226], [2.425, 16.406, 13.231], [0.037, 2.261, 13.236], [0.026, 7.899, 13.212], [0.03, 13.578, 13.235], [1.508, 3.422, 13.759], [1.414, 9.12, 13.818], [1.426, 14.757, 13.783], [1.024, 0.648, 13.798], [0.981, 6.216, 13.74], [1.05, 11.967, 13.892], [5.935, 9.796, 15.634], [4.621, 24.739, 15.721], [6.008, 14.237, 15.626], [4.713, 11.993, 15.526], [8.401, 9.891, 15.626], [7.171, 24.746, 15.658], [5.956, 18.291, 15.637], [4.702, 16.262, 15.67], [8.458, 14.126, 15.614], [7.174, 12.019, 15.544], [5.896, 22.684, 15.603], [4.662, 20.469, 15.626], [8.422, 18.376, 15.594], [7.263, 16.274, 15.766], [8.366, 22.592, 15.622], [7.123, 20.471, 15.559], [7.168, 10.587, 17.614], [5.931, 25.429, 17.66], [7.193, 14.811, 17.662], [5.948, 12.706, 17.598], [9.627, 10.583, 17.611], [8.372, 25.456, 17.667], [7.171, 19.073, 17.613], [5.958, 16.939, 17.671], [9.631, 14.82, 17.63], [8.401, 12.684, 17.552], [7.164, 23.318, 17.618], [5.931, 21.203, 17.604], [9.627, 19.081, 17.615], [8.421, 16.97, 17.674], [9.606, 23.306, 17.652], [8.37, 21.188, 17.602], [8.397, 11.29, 19.628], [7.173, 9.167, 19.628], [8.397, 15.535, 19.628], [7.173, 13.412, 19.628], [5.948, 11.29, 19.628], [4.723, 9.167, 19.628], [8.397, 19.78, 19.628], [7.173, 17.657, 19.628], [5.948, 15.535, 19.628], [4.723, 13.412, 19.628], [8.397, 24.024, 19.628], [7.173, 21.902, 19.628], [5.948, 19.78, 19.628], [4.723, 17.657, 19.628], [5.948, 24.024, 19.628], [4.723, 21.902, 19.628], [5.948, 9.875, 21.63], [4.723, 24.732, 21.63], [5.948, 14.12, 21.63], [4.723, 11.997, 21.63], [8.397, 9.875, 21.63], [7.173, 24.732, 21.63], [5.948, 18.365, 21.63], [4.723, 16.242, 21.63], [8.397, 14.12, 21.63], [7.173, 11.997, 21.63], [5.948, 22.61, 21.63], [4.723, 20.487, 21.63], [8.397, 18.365, 21.63], [7.173, 16.242, 21.63], [8.397, 22.61, 21.63], [7.173, 20.487, 21.63]]}, "notes_on_the_results": {"warnings": ["By PET-MAD's energies of known phases, these two would react, by 0.06 eV an atom. This is their contact before any new phase has grown."]}, "run_times": ["search of a film's placings with PET-MAD (136 atoms): 131 s on 16 vCPUs (AMD EPYC).", "r²SCAN+rVV10 relaxation of a slab (136 atoms): 547 s on 60 vCPUs (AMD EPYC).", "r²SCAN+rVV10 relaxation of a slab, 4 runs (64 to 72 atoms): 41 to 1,478 s each on 16 vCPUs (Intel Xeon)."]}